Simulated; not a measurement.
{"formula": "Sn3AsS6", "space_group": "P2_1/m", "property": "plasma frequency and Fermi velocity", "method": {"name": "r²SCAN+rVV10", "program": "The DFT code and BoltzTraP2 26.3.1", "known_error": "In our tests on 28 metals, its plasma frequencies missed the measured ones by 13% in the median and were mostly too high, most of all in the magnets Fe and FeSn, at 1.7 and 2.6 times the measured."}, "notes": ["BoltzTraP2 interpolated the bands from 326 irreducible k-points. The sums over the Fermi surface are at 300 K, without spin–orbit coupling. The plasma frequency is Drude's, unscreened. All electrons are taken to have one mean free path λ, which isn't calculated. Correlations that make electrons heavier are left out."], "caution": "Some of these results are doubtful; see the notes after them.", "structure": {"cell": {"a": 11.214, "b": 3.652, "c": 12.28, "beta": 104.35}, "sites": [["Sn", "2e", 0.0497, 0.25, 0.357], ["Sn", "2e", 0.4304, 0.25, 0.8708], ["Sn", "2e", 0.6492, 0.25, 0.5506], ["As", "2e", 0.8406, 0.25, 0.0526], ["S", "2e", 0.027, 0.25, 0.8795], ["S", "2e", 0.2719, 0.25, 0.3066], ["S", "2e", 0.3949, 0.25, 0.0695], ["S", "2e", 0.4382, 0.25, 0.5999], ["S", "2e", 0.7477, 0.25, 0.2002], ["S", "2e", 0.8529, 0.25, 0.4942]], "relaxed_in": "r²SCAN+rVV10", "starting_structure": "a calculated one from the Alexandria database"}, "values": {"plasma_frequency_eV": 1.34, "rms_fermi_velocity_1e5_m_per_s": 2.73, "resistivity_times_mean_free_path_1e-16_ohm_m2": 82.4, "lowest_plasma_frequency_eV": 0.31, "highest_plasma_frequency_eV": 2.26, "resistivity_times_mean_free_path_along_best_axis_1e-16_ohm_m2": 29.6, "resistivity_times_mean_free_path_along_worst_axis_1e-16_ohm_m2": null}, "ground_state": {"method": "r²SCAN+rVV10", "program": "dft", "energy_above_hull_meV_per_atom": 130, "magnetic_order": "none"}, "notes_on_the_results": {"notes": ["The plasma frequency is 2.26 eV along b, 0.45 at 3° from the normal to the ab plane and 0.31 at 3° from a, with a root mean square of 1.34. On their own k-mesh, these sums have 0.23 states per eV and atom at the Fermi level.", "The resistivity times λ is 29.6 × 10⁻¹⁶ Ω m² along b, 577 at 11° from the normal to the ab plane and 1100 at 11° from a, with a harmonic mean of 82.4. A product of over 999 isn't given as a value, since it is only rough, and the k-mesh's noise can make it far too low.", "Its free electrons move almost only along one direction. Such a metal often opens a gap by a Peierls distortion, which needs a larger cell or less symmetry than the relaxation allows.", "In this method it has few carriers, whose number rests on a slight overlap of the bands, so these figures are only rough."]}, "run_times": {"this_property": ["r²SCAN+rVV10 single point with band energies, 5 runs (20 atoms, 96 k-points): from 19 s (bands at 50 k-points) to 45 s (bands at 320 k-points) on 16 vCPUs (AMD EPYC), summing to 2.8 min.", "BoltzTraP2, band interpolation and Boltzmann transport, 3 runs (20 atoms, 4 bands): from 2 s (50 irreducible k-points) to 2 s (326 irreducible k-points) on 4 vCPUs (AMD EPYC), summing to 6 s.", "Together these used 45 vCPU-minutes."]}}